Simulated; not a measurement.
{"formula": "CaCoRuO6", "space_group": "P312", "property": "orbital make-up of the electronic states", "method": {"name": "r²SCAN+U (U = 2.3 eV on Co), with Löwdin's projections of the states", "program": "our DFT code", "known_error": "In our tests on eleven compounds of Cr to Ni, VASP's U, which acts on other orbitals than our DFT code's, gave the d states 1 to 9 points more of the valence edge, in one made the lowest empty state another band's, and moved the d states' centre up by up to 0.4 eV and the anion's p down by up to 0.6 in the five where those were compared, while another choice of orbitals often changes a share by 10 to 60% of itself."}, "notes": ["Our DFT code projects the states on free atoms' orbitals, made orthogonal by Löwdin's method, and our own script averages over energy, so counts and shares are approximate.", "A shell's centre is the mean energy of the middle 80% of its filled states, over all its element's atoms, and its marks are the means around their 10% and 90% points. Its count includes its share of the bonds, so a formally empty shell has one too.", "What a shell has below the lowest energy that is counted, as in the 2s bands of N, O and F, is left out, so its count can be short.", "Energies are from the valence-band top, and states are counted down to −12 eV. A shell may have gaps between its marks, so its centre is a mean and needn't be a level. Weight in a distant band can pull a mark far out, and the centre too.", "The U lowers the filled states of the shell that it acts on and raises the empty ones, so these figures depend on its size.", "The shares of the highest filled and the lowest empty state are means over any states that are degenerate with them. Those within 0.3 eV can differ, since a flatter band nearby can outweigh that state.", "The rest of the states lies in shells that aren't named, such as most elements' outer s, or in no orbital, as between the atoms. Most metals' empty p shells aren't projected on, so their neighbours' counts and shares take in part of that weight.", "The empty d shell of Ca is projected on for the shares, and not for the counts.", "The d shell of Ca is wide enough to take in part of the neighbours' states, so its weight in the filled states can be too high.", "The remaining notes are on the crystal's structure and ground state.", "r²SCAN+U can choose the wrong magnetic order, or give one to a crystal that really has none."], "caution": "The crystal's structure or ground state is in some doubt; see the notes after the results.", "structure": {"cell": {"a": 4.986, "c": 4.964}, "sites": [["Ca", "1a", 0, 0, 0], ["Co", "1d", "1/3", "2/3", 0.5], ["Ru", "1f", "2/3", "1/3", 0.5], ["O", "6l", 0.003, 0.3816, 0.7089]], "relaxed_in": "r²SCAN+U (U = 2.3 eV on Co)", "starting_structure": "a calculated one from the Alexandria database"}, "values": {"filled_shells": {"Co 3d": {"electrons_per_atom": 7.1, "centre_eV": -2.69, "lower_mark_eV": -5.6, "upper_mark_eV": -0.7}, "Ru 4d": {"electrons_per_atom": 5.3, "centre_eV": -5.27, "lower_mark_eV": -6.7, "upper_mark_eV": -1.2}, "O 2p": {"electrons_per_atom": 4.8, "centre_eV": -3.32, "lower_mark_eV": -6.3, "upper_mark_eV": -1.1}}, "shares_within_0.3_eV_of_the_valence_band_top_percent": {"O 2p": 55, "Ru 4d": 31, "Co 3d": 10, "Ca 3d": 2, "the rest": 3}, "shares_within_0.3_eV_of_the_conduction_band_bottom_percent": {"O 2p": 49, "Ru 4d": 37, "Co 3d": 8, "Ca 3d": 2, "the rest": 4}, "shares_of_the_highest_filled_state_percent": {"O 2p": 64, "Ru 4d": 27, "Co 3d": 7, "Ca 3d": 1, "the rest": 2}, "shares_of_the_lowest_empty_state_percent": {"O 2p": 46, "Ru 4d": 42, "Co 3d": 5, "Ca 3d": 3, "the rest": 4}}, "ground_state": {"method": "r²SCAN+U", "program": "our DFT code", "energy_above_hull_meV_per_atom": 72, "magnetic_order": "antiferromagnetic"}, "notes_on_the_results": {"notes": ["The remaining notes are on the crystal's structure and ground state.", "The crystal has moments on Ru, which has no U, and in our tests on such compounds so narrow a gap in r²SCAN+U was typically a seventh of HSE06's.", "The ground state leaves out spin–orbit coupling, which is strong on Ru, and can change or remove the moments, and with them the order and any gap."]}, "run_times": {"this_property": ["Our DFT code, r²SCAN+U single point with density of states, 2 runs (18 atoms, 175 k-points, 1,053-point k-mesh for the density of states, spin-polarised): 1.8 to 2.2 min each on 16 vCPUs (AMD EPYC).", "Of these, the runs added for the analysis of the shells (methods run: r²SCAN+U) used 35 vCPU-minutes.", "Of these, the runs added for the analysis of the band edges (methods run: r²SCAN+U) used 29 vCPU-minutes.", "A calculation may also rest on runs that weren't added for it."]}}